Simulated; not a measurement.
{"formula": "Ag3NiPd3O8", "space_group": "C2/m", "property": "relaxed structure and formation energy", "method": {"name": "r²SCAN+U (U = 2.4 eV on Ni)", "program": "dft", "known_error": "On oxides and halides with a U in our tests, it missed measured formation enthalpies by 0.03 eV per atom and volumes by 1% on average. Its competing phases and elements may have used any of our builds. Put on one zero, their energies agreed within 0.13 meV per atom in nine of ten, but about one magnetic run in fifty ended in another state."}, "notes": ["A learned potential took the relaxation's first steps, and DFT finished it. No distortion of lower symmetry was looked for, except any that an order of spins or orbitals brings, so the crystal may be unstable against one.", "The hull is built from a list of measured and predicted phases of these elements, in the same method. Most of those were relaxed by a learned potential and then loosely by DFT, which in a few left the potential's cell as it was.", "The energies of the metals with a U, and of O₂, F₂ and Cl₂, each have a shift that is fitted to measured formation enthalpies.", "The states at the Fermi level are averaged over about 0.1 eV.", "A label such as Ag1 counts that element's sites, in the structure's order.", "The formation energy is relative to fcc Ag, Ni's fitted energy, fcc Pd (ferromagnetic in r²SCAN, unlike the real metal; the moments lower that metal by about 10 meV per Pd atom) and O₂'s fitted energy.", "Our list of phases has no other structure of this formula, so none was compared.", "r²SCAN+U can choose the wrong magnetic order, or give one to a crystal that really has none."], "caution": "Some of these results are doubtful; see the notes after them.", "values": {"formation_energy_eV_per_atom": -0.52, "energy_above_hull_meV_per_atom": 113, "band_gap_eV": 0.0, "states_at_fermi_level_per_eV_per_atom": 0.24, "unenhanced_sommerfeld_coefficient_mJ_per_K2_per_mol_of_atoms": 0.55, "density_g_per_cm3": 7.46, "volume_Å3_per_atom": 12.3, "magnetic_order": "ferromagnetic", "kind_of_order_is_decided_in_this_method": false, "net_moment_μB_per_formula_unit": 1.87, "dimensions_of_bonding": 3, "is_polar": false, "nearest_neighbours_Å": {"Pd–O": 2.02, "Ni–O": 2.05, "Ag–O": 2.37}, "neighbours": {"Ag1 and Ag2": "6 O (4 at 2.37 to 2.40 and 2 at 2.92 to 2.93 Å) and 4 Ag at 3.04 to 3.05 Å", "Ni": "6 O (4 at 2.05 and 2 at 2.09 Å) [NiO₆ octahedron, angles 84 to 96°]", "Pd1 and Pd2": "6 O at 2.02 to 2.07 Å [PdO₆ octahedron, angles 83 to 97°]", "O1": "2 Pd at 2.07 Å, 1 Ni at 2.09 Å and 2 Ag at 2.37 Å", "O2": "3 Pd (1 at 2.03 and 2 at 2.07 Å) and 3 Ag (2 at 2.38 and 1 at 2.92 Å)", "O3": "2 Pd at 2.02 and 2.06 Å, 1 Ni at 2.05 Å and 2 Ag at 2.40 and 2.93 Å"}, "shortest_distances_of_other_pairs_Å": {"Ni–Pd": 3.04, "Pd–Pd": 3.04, "Ag–Ni": 3.14, "Ag–Pd": 3.14}, "lowest_mixture_of_other_formulas": [{"formula": "Ag2NiPdO4", "space_group": "P2/m", "share_of_atoms": 0.533, "formation_energy_eV_per_atom": -0.699, "structure_is_from": "our own calculations"}, {"formula": "AgPd3O6", "space_group": "Cmmm", "share_of_atoms": 0.333, "formation_energy_eV_per_atom": -0.578, "structure_is_from": "OQMD"}, {"formula": "AgPdO2", "space_group": "P2/m", "share_of_atoms": 0.133, "formation_energy_eV_per_atom": -0.511, "structure_is_from": "the Materials Project"}], "energy_above_that_mixture_meV_per_atom": 113}, "structure": {"cell": {"a": 10.59, "b": 6.074, "c": 6.277, "beta": 113.9}, "sites": [["Ag", "2a", 0, 0, 0], ["Ag", "4e", 0.25, 0.25, 0], ["Ni", "2c", 0, 0, 0.5], ["Pd", "2d", 0, 0.5, 0.5], ["Pd", "4f", 0.25, 0.25, 0.5], ["O", "4i", 0.2138, 0, 0.6918], ["O", "4i", 0.2926, 0, 0.3141], ["O", "8j", 0.0425, 0.2491, 0.3188]], "relaxed_in": "r²SCAN+U (U = 2.4 eV on Ni)", "before_relaxation": {"source": "a calculated one from the Alexandria database", "space_group": "C2/m", "cell": {"a": 10.806, "b": 6.143, "c": 6.215, "beta": 109.37}, "sites": [["Ag", "2a", 0, 0, 0], ["Ag", "4e", 0.25, 0.25, 0], ["Ni", "2c", 0, 0, 0.5], ["Pd", "2d", 0, 0.5, 0.5], ["Pd", "4f", 0.25, 0.25, 0.5], ["O", "4i", 0.2038, 0, 0.6924], ["O", "4i", 0.3025, 0, 0.3173], ["O", "8j", 0.0525, 0.247, 0.322]]}}, "notes_on_the_results": {"notes": ["Another state ties with parallel spins, which are shown by convention.", "In a separate calculation of its elastic constants at 0 K, a strain lowered the structure's energy, so it came out mechanically unstable. These values are for it undistorted.", "Through its 6 O, each Ag shares edges with 4 Ag, 2 Ni and 4 Pd, and corners with 6 Pd. Through its 6 O, Ni shares edges with 6 Ag and 6 Pd. Through its 6 O, each Pd shares edges with 4 Ag, 2 Ni and 4 Pd, and corners with 6 Ag.", "The magnetic order is undecided, since the lowest states are too close to rank with confidence.", "Occupations of the d shells' natural orbitals, out of 1 for each spin, with U = 2.4 eV on Ni: Ni, majority 1.00 × 3, 0.99 × 2 and minority 0.99 × 3, 0.17, 0.15.", "The electrons with a U may settle in several states, and this is the lowest that a search found in this cell.", "The crystal comes out as a metal with its U, which suits insulators: a U favours moments, and an order of charges or orbitals that would open a gap can be missed."]}, "run_times": {"relaxation_and_ground_state": ["The learned potential PET-OMat, first guess at the structure, which DFT may not use (15 atoms): 10 s on 4 vCPUs (AMD EPYC).", "r²SCAN+U single point, 5 runs (15 atoms): from 10 s (3×3×3 k-mesh, spin-polarised, light settings) to 18 s (180 k-points, light settings) on 4 vCPUs (AMD EPYC), summing to 73 s.", "r²SCAN+U single point, 21 runs (spin-polarised): from 11 s (15 atoms, 180 k-points, light settings) to 90 s (30 atoms, 240 k-points) on 16 vCPUs, summing to 8.4 min.", "r²SCAN+U search for the lowest filling of the orbitals, 2 runs (15 atoms, spin-polarised, light settings): 11 s (16 k-points) and 13 s (18 k-points) on 4 vCPUs (AMD EPYC).", "r²SCAN+U relaxation, 2 runs (15 atoms, spin-polarised): 30 s (196 k-points, 7 steps) and 49 s (6×6×6 k-mesh, 6 steps) on 16 vCPUs (AMD EPYC).", "r²SCAN+U single point with band energies (15 atoms, 480 k-points, bands at 364 k-points, spin-polarised): 58 s on 16 vCPUs (AMD EPYC).", "Together these used 3.0 vCPU-hours."]}}